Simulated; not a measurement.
{"formula": "SrMgZn2F8", "space_group": "Cmmm", "property": "spin–orbit splittings at the band edges", "method": {"name": "r²SCAN with spin–orbit coupling", "program": "dft", "known_error": "In our tests on 11 semiconductors with no atom heavier than tellurium, r²SCAN's split-off energies were typically 5% under the measured ones (in Carrier and Wei, arXiv:cond-mat/0403409), while its gaps are usually too narrow, and its spin splittings have had only one test against measurement (Sakano et al., arXiv:1205.3005)."}, "notes": ["The bands, and so the gap, were made self-consistent with spin–orbit coupling, with no atom moved.", "The crystal has an inversion, which with time reversal keeps every level twofold, so no band's spins are split.", "Coordinates of k are in the reciprocal axes of the conventional cell.", "The remaining notes are on the crystal's structure and ground state.", "The gap of a halide in r²SCAN is typically 25 to 35% too narrow, by our tests."], "structure": {"cell": {"a": 6.693, "b": 7.032, "c": 6.646}, "sites": [["Sr", "2a", 0, 0, 0], ["Mg", "2d", 0, 0, 0.5], ["Zn", "4l", 0, 0.5, 0.2671], ["F", "4i", 0, 0.3315, 0], ["F", "4j", 0, 0.2967, 0.5], ["F", "8o", 0.2068, 0, 0.2885]], "relaxed_in": "r²SCAN", "starting_structure": "a calculated one from the Alexandria database"}, "values": {"r²SCAN_gap_without_the_coupling_eV": 5.53, "r²SCAN_gap_with_the_coupling_eV": 5.52, "valence_top_at": "near k = (0.62, 0.01, 0)", "conduction_bottom_at": "Γ", "valence_spin_splitting_meV": 0, "valence_spin_splitting_coefficient_α_eV_Å": 0, "conduction_spin_splitting_meV": 0, "conduction_spin_splitting_coefficient_α_eV_Å": 0}, "ground_state": {"method": "r²SCAN", "program": "dft", "energy_above_hull_meV_per_atom": 78, "magnetic_order": "none"}, "notes_on_the_results": {"notes": ["Without the coupling, the valence edge at the zone-boundary point k = (0.5, 0.5, 0) has three levels within 158 meV. With it, the second pair of levels there lies 124 meV lower than the first, and the third 161 meV lower. The closest fit to one threefold level has a split-off energy of 29 meV. That doesn't count as a value, since unrelated levels can fit so small an energy by chance.", "Without the coupling, the conduction edge isn't a threefold level that lies clear of the other bands, so it gets no split-off energy."]}, "run_times": {"this_property": ["r²SCAN+SOC single point with band energies (12 atoms, 72 k-points, with a search for the band edges over many further k-points): 10 s on 16 vCPUs (AMD EPYC)."]}}